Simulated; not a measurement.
{"series": "Ions by the loss of H from the acetylenes HC≡CX, in the gas", "what_changes": "the group X", "about": "These values are gathered from the members' own records, and the series may have further members that aren't given here. A pair of members is compared in the methods that have both. The methods disagree on it if two put it in opposite orders, each by more than any stated margin, and it's otherwise too close to tell if one is within that margin. Signs are counted likewise. A percentage is null where the mean size is within the margin. Agreement between methods doesn't show that they're right.", "quantities": [{"quantity": "the threshold at 0 K of dissociative attachment, with the electron on what is lost, in eV", "methods_and_checks": ["A threshold is the least energy that an electron has to bring for the parts at rest, with no barrier or resonance calculated, and a negative one means that the step gives out energy. Single points in PySCF, in a triple-zeta basis with diffuse functions (quadruple zeta for CCSD(T)), on ωB97X-D3(BJ) structures, with a shared spin–orbit shift and, unless the value is vertical, zero-point energy. A member may never have been made. Each ion has the lowest form that any start reached. Other isomers weren't searched for, and may lie lower. Thresholds of attachment aren't checked against measurements."], "members": [{"member": "e⁻ + C2H2 → C2H + H⁻", "ωB97M-V": 5.06, "PBE0-D3(BJ)": 5.05, "r²SCAN-D4": 4.88, "B2GP-PLYP-D3(BJ)": 5.24, "CCSD(T)": 4.97}, {"member": "e⁻ + C2HF → C2F + H⁻", "ωB97M-V": 4.89, "PBE0-D3(BJ)": 5.02, "r²SCAN-D4": 4.82, "B2GP-PLYP-D3(BJ)": 5.24, "CCSD(T)": 5.02}, {"member": "e⁻ + CH3C≡CH → CH2C≡CH + H⁻", "ωB97M-V": 3.09, "PBE0-D3(BJ)": 3.08, "r²SCAN-D4": 2.87, "B2GP-PLYP-D3(BJ)": 3.31, "CCSD(T)": 3.17}, {"member": "e⁻ + CH3C≡CH → CH3CC + H⁻", "ωB97M-V": 5.06, "PBE0-D3(BJ)": 5.05, "r²SCAN-D4": 4.88, "B2GP-PLYP-D3(BJ)": 5.23, "CCSD(T)": 4.97}, {"member": "e⁻ + CF3C≡CH → CF3CC + H⁻", "ωB97M-V": 5.13, "PBE0-D3(BJ)": 5.11, "r²SCAN-D4": 4.94, "B2GP-PLYP-D3(BJ)": 5.31, "CCSD(T)": 5.04}, {"member": "e⁻ + C4H2 → CHCCC + H⁻", "ωB97M-V": 4.76, "PBE0-D3(BJ)": 4.89, "r²SCAN-D4": 4.71, "B2GP-PLYP-D3(BJ)": 5.18, "CCSD(T)": 4.98}, {"member": "e⁻ + HC3N → NCCC + H⁻", "note": "In the reference determinant of B2GP-PLYP-D3(BJ), NCCC is a mixture of spins (⟨S²⟩ is 0.93, against 0.75 for a pure doublet), which makes B2GP-PLYP-D3(BJ) less sure.", "ωB97M-V": 5.16, "PBE0-D3(BJ)": 5.14, "r²SCAN-D4": 4.97, "B2GP-PLYP-D3(BJ)": 5.41, "CCSD(T)": 5.08}], "agreement": {"margin": 0.05, "all methods": {"on_each_member's_sign": {"agree": 7, "disagree": 0}, "on_each_pair's_order": {"agree": 13, "disagree": 0, "too_close_to_tell": 8}}, "PBE0-D3(BJ) against ωB97M-V": {"on_each_member's_sign": {"agree": 7, "disagree": 0}, "on_each_pair's_order": {"agree": 17, "disagree": 0, "too_close_to_tell": 4}, "mean_difference": 0.0271, "mean_absolute_difference_as_percent_of_the_mean_size": 1.0, "mean_absolute_difference_in_changes_between_members_as_percent_of_their_mean_size": 10.5}, "r²SCAN-D4 against ωB97M-V": {"on_each_member's_sign": {"agree": 7, "disagree": 0}, "on_each_pair's_order": {"agree": 19, "disagree": 0, "too_close_to_tell": 2}, "mean_difference": -0.154, "mean_absolute_difference_as_percent_of_the_mean_size": 3.3, "mean_absolute_difference_in_changes_between_members_as_percent_of_their_mean_size": 10.7}, "B2GP-PLYP-D3(BJ) against ωB97M-V": {"on_each_member's_sign": {"agree": 7, "disagree": 0}, "on_each_pair's_order": {"agree": 16, "disagree": 0, "too_close_to_tell": 5}, "mean_difference": 0.253, "mean_absolute_difference_as_percent_of_the_mean_size": 5.3, "mean_absolute_difference_in_changes_between_members_as_percent_of_their_mean_size": 16.3}, "CCSD(T) against ωB97M-V": {"on_each_member's_sign": {"agree": 7, "disagree": 0}, "on_each_pair's_order": {"agree": 13, "disagree": 0, "too_close_to_tell": 8}, "mean_difference": 0.0114, "mean_absolute_difference_as_percent_of_the_mean_size": 2.4, "mean_absolute_difference_in_changes_between_members_as_percent_of_their_mean_size": 21.6}}}, {"quantity": "the threshold at 0 K of dissociative ionisation, in eV"}, {"quantity": "the threshold at 0 K of dissociative attachment, with the electron on what remains, in eV", "methods_and_checks": ["A threshold is the least energy that an electron has to bring for the parts at rest, with no barrier or resonance calculated, and a negative one means that the step gives out energy. Single points in PySCF, in a triple-zeta basis with diffuse functions (quadruple zeta for CCSD(T)), on ωB97X-D3(BJ) structures, with a shared spin–orbit shift and, unless the value is vertical, zero-point energy. A member may never have been made. Each ion has the lowest form that any start reached. Other isomers weren't searched for, and may lie lower. Thresholds of attachment aren't checked against measurements."], "members": [{"member": "e⁻ + C2H2 → C2H⁻ + H", "ωB97M-V": 2.67, "PBE0-D3(BJ)": 2.7, "r²SCAN-D4": 2.68, "B2GP-PLYP-D3(BJ)": 2.71, "CCSD(T)": 2.7}, {"member": "e⁻ + C2HF → C2F⁻ + H", "ωB97M-V": 2.52, "PBE0-D3(BJ)": 2.55, "r²SCAN-D4": 2.51, "B2GP-PLYP-D3(BJ)": 2.53, "CCSD(T)": 2.49}, {"member": "e⁻ + CH3C≡CH → CH2C≡CH⁻ + H", "ωB97M-V": 2.93, "PBE0-D3(BJ)": 2.83, "r²SCAN-D4": 2.75, "B2GP-PLYP-D3(BJ)": 2.95, "CCSD(T)": 2.98}, {"member": "e⁻ + CH3C≡CH → CH3CC⁻ + H", "ωB97M-V": 2.93, "PBE0-D3(BJ)": 2.97, "r²SCAN-D4": 2.94, "B2GP-PLYP-D3(BJ)": 2.96, "CCSD(T)": 2.94}, {"member": "e⁻ + CF3C≡CH → CF3CC⁻ + H", "ωB97M-V": 1.7, "PBE0-D3(BJ)": 1.74, "r²SCAN-D4": 1.7, "B2GP-PLYP-D3(BJ)": 1.73, "CCSD(T)": 1.75}, {"member": "e⁻ + C4H2 → CHCCC⁻ + H", "ωB97M-V": 2.07, "PBE0-D3(BJ)": 2.06, "r²SCAN-D4": 2.03, "B2GP-PLYP-D3(BJ)": 2.09, "CCSD(T)": 2.1}, {"member": "e⁻ + HC3N → NCCC⁻ + H", "ωB97M-V": 1.42, "PBE0-D3(BJ)": 1.4, "r²SCAN-D4": 1.37, "B2GP-PLYP-D3(BJ)": 1.44, "CCSD(T)": 1.46}], "agreement": {"margin": 0.05, "all methods": {"on_each_member's_sign": {"agree": 7, "disagree": 0}, "on_each_pair's_order": {"agree": 20, "disagree": 0, "too_close_to_tell": 1}}, "PBE0-D3(BJ) against ωB97M-V": {"on_each_member's_sign": {"agree": 7, "disagree": 0}, "on_each_pair's_order": {"agree": 20, "disagree": 0, "too_close_to_tell": 1}, "mean_difference": 0.00143, "mean_absolute_difference_as_percent_of_the_mean_size": 1.7, "mean_absolute_difference_in_changes_between_members_as_percent_of_their_mean_size": 7.6}, "r²SCAN-D4 against ωB97M-V": {"on_each_member's_sign": {"agree": 7, "disagree": 0}, "on_each_pair's_order": {"agree": 20, "disagree": 0, "too_close_to_tell": 1}, "mean_difference": -0.0371, "mean_absolute_difference_as_percent_of_the_mean_size": 1.8, "mean_absolute_difference_in_changes_between_members_as_percent_of_their_mean_size": 9.6}, "B2GP-PLYP-D3(BJ) against ωB97M-V": {"on_each_member's_sign": {"agree": 7, "disagree": 0}, "on_each_pair's_order": {"agree": 20, "disagree": 0, "too_close_to_tell": 1}, "mean_difference": 0.0243, "mean_absolute_difference_as_percent_of_the_mean_size": 1.0, "mean_absolute_difference_in_changes_between_members_as_percent_of_their_mean_size": 1.6}, "CCSD(T) against ωB97M-V": {"on_each_member's_sign": {"agree": 7, "disagree": 0}, "on_each_pair's_order": {"agree": 20, "disagree": 0, "too_close_to_tell": 1}, "mean_difference": 0.0257, "mean_absolute_difference_as_percent_of_the_mean_size": 1.5, "mean_absolute_difference_in_changes_between_members_as_percent_of_their_mean_size": 4.3}}}]}